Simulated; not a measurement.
{"formula": "As2Se3", "space_group": "C2/m", "property": "point defect", "of": {"defect": "Se on As's site", "site": ["As", "4i", 0.1154, 0, 0.4328]}, "method": {"name": "DD-RSH-CAM supercell at one k-point, with the atoms relaxed from where r²SCAN+rVV10 left them after a search in PBEsol, and corrected for its size, with r²SCAN+rVV10's changes of energy in a larger supercell of 100 atoms", "program": "VASP 6.6.1, with our DFT code for the band gap and the permittivities, and pydefect 0.10.1 for the correction", "known_error": "This sort of defect wasn't checked systematically, but donors' levels deeper than 0.1 eV were 0.4 eV from measured ones on average, and anion vacancies' 0.2 eV; those tests had no larger supercell and no relaxation in the hybrid."}, "notes": ["Only the nearest neighbours are listed, so longer bonds may be left out. An element's sites are numbered in the order in which the structure lists them.", "The remaining notes are on the crystal's structure and ground state.", "The measured crystal that matches it was made under high pressure, and may be only metastable at normal pressure.", "A real form can lie above another if it is made at high pressure or temperature. DFT can also misrank two forms, as r²SCAN puts rutile above anatase, and hcp Co above bcc."], "caution": "The crystal's structure or ground state is in some doubt; see the notes after the results.", "structure": {"cell": {"a": 13.679, "b": 3.734, "c": 9.503, "beta": 94.74}, "sites": [["As", "4i", 0.1154, 0, 0.4328], ["As", "4i", 0.2955, 0, 0.8623], ["Se", "4i", 0.1309, 0, 0.9661], ["Se", "4i", 0.2728, 0, 0.3346], ["Se", "4i", 0.4665, 0, 0.7111]], "relaxed_in": "r²SCAN+rVV10", "starting_structure": "a measured one from the Crystallography Open Database"}, "values": {"host_band_gap_eV": 0.91, "stable_charges": [1, 0, -1], "transition_levels": [{"charges": "+1/0", "above_valence_band_eV": 0.38, "below_conduction_band_eV": 0.53}, {"charges": "0/-1", "above_valence_band_eV": 0.65, "below_conduction_band_eV": 0.26}], "capture_of_a_carrier": {"charge_before": 1, "captures": "electron", "zero_phonon_line_eV": 0.53, "relaxation_energy_eV": 0.58, "mean_phonon_energy_meV": 11, "huang_rhys_factor": 51.4, "classical_barrier_to_nonradiative_capture_eV": 0.0, "emission_peak_if_radiative_eV": null, "emission_width_at_300_K_eV": null}}, "ground_state": {"method": "r²SCAN+rVV10", "program": "our DFT code", "energy_above_hull_meV_per_atom": 14, "magnetic_order": "none"}, "notes_on_the_results": {"notes": ["Charges from +1 to −1 were calculated, in a supercell of 50 atoms whose images lie 9.5 Å apart. There, at one mean-value k-point, away from Γ, VASP relaxed 27 defect structures with PBEsol, and then, with r²SCAN+rVV10, the best at each charge that the defect held. A relaxation stops, often at its first step in the second functional, once it is predicted to gain under 4 meV more in the first or 8 meV in the second, and that gain is counted. One that runs out of steps may have up to 50 meV left. The size correction (after Kumagai and Oba) uses a static permittivity of 13 to 99 by axis. Each of two sites of As had its own search through the charges. The numbers here are for the site As1, on which the defect costs least in r²SCAN+rVV10, to within 0.05 eV, at a charge of 0.", "VASP then relaxed the perfect cell and three of the defect's structures in DD-RSH-CAM, on the same lattice but without dispersion forces. The perfect cell's atoms moved by up to 0.05 Å, which gained 0.19 eV, and the defect's structures were given the same moves beforehand. The valence-band top is the perfect cell's highest level, moved by r²SCAN's step from its k-point to the true top. The gap of 0.91 eV is DD-RSH-CAM's by our DFT code on r²SCAN's structure, less the 0.06 eV by which relaxing narrowed it at the cell's k-point. DD-RSH-CAM's share of exact exchange falls from 100% at short range to 6% at long range, which is the inverse of the crystal's electronic permittivity, and is half way between at 0.4 Å.", "With r²SCAN+rVV10, VASP also relaxed the states that are stable or nearly so in a larger supercell, of 100 atoms whose images lie 13.7 Å apart, and corrected them likewise. That changed their energies by +0.06 eV at +1, +0.10 eV at 0 and +0.32 eV at −1. DD-RSH-CAM wasn't run in that cell, and its energies at those charges are given the same changes. A still larger cell might move a level by up to as much again, either way.", "As the Fermi level rises through the gap, the defect's charge goes from +1 to 0, then −1. (+1/0) lies 0.38 eV above the valence-band top and 0.53 eV below the conduction-band bottom. (0/−1) lies 0.65 eV above the valence-band top and 0.26 eV below the conduction-band bottom.", "Counting from the valence-band top, the study from r²SCAN+rVV10's energies, in HSE06's gap of 1.1 eV, has (+1/0) at 0.40 eV; (0/−1) at 0.69 eV. That puts (+1/0) 0.66 eV and (0/−1) 0.37 eV below HSE06's conduction-band bottom.", "At a charge of +1, it has 3 Se at 2.33 to 2.44 Å, where As had 3 Se at 2.39 to 2.51 Å. At a charge of 0, with one unpaired electron and 51% of the atoms' spin on two Se, it has 2 Se at 2.29 to 2.38 Å, where As had 3 Se at 2.39 to 2.51 Å, and lies 0.6 Å off the site. At a charge of −1, it has 3 Se at 2.33 to 2.71 Å, where As had 3 Se at 2.39 to 2.51 Å, and lies 0.9 Å off the site.", "The defect's own relaxation in DD-RSH-CAM gained 0.02 eV at +1, 0.05 eV at 0 and 0.02 eV at −1.", "At a charge of +1 the defect can capture an electron from the conduction-band bottom, which frees 0.53 eV. The atoms then move, by 12.6 amu^½ Å in mass-weighted distance, and give 0.58 eV to phonons, which is more than that, so it gives off no light. Of that relaxation, 0.04 eV is the correction for the cell's size, mostly for the ions' polarisation beyond it. The motion and its forces are only those within the cell. By the forces that set off that motion, the phonons' mean energy is 11 meV, and so the Huang–Rhys factor is 51. The two states' parabolas cross 0.00 eV up, which is the classical barrier to capture without light. Any error in DD-RSH-CAM's gap passes into these energies. Stiff modes rule the phonons' mean energy, so the Huang–Rhys factor is a lower bound. This hybrid's light wasn't checked against measurement.", "The levels on the other site are only for information, and are from r²SCAN+rVV10's energies in the first supercell, counted from HSE06's valence-band top. On As2 it costs 0.19 eV more in mid-gap, and has (+1/−1) at 0.52 eV.", "The remaining notes are on the crystal's structure and ground state.", "The crystal lies 14 meV per atom above another structure of this formula, a measured one (COD 9011471) in space group P2_1/c, whose strongest bonds, judged by their lengths, form layers.", "At its size, the gap in r²SCAN+rVV10 is typically 20 to 40% too narrow, by our tests, and can be under half the real one."]}, "run_times": {"this_property": ["Our DFT code, r²SCAN DFPT permittivity and Born charges with their ground state (10 atoms, 108 k-points, 450-point k-mesh for the density and further k-points of its own for the field's response): 2.3 min on 16 vCPUs (AMD EPYC).", "Our DFT code, RPA@r²SCAN dielectric matrix at one q-point with its ground state (10 atoms, 3 k-points, 1,009 empty bands, 150 eV screening cutoff): 18 s on 16 vCPUs (AMD EPYC).", "Our DFT code, DD-RSH-CAM single point (10 atoms, 81 k-points): 1.9 min on 16 vCPUs (AMD EPYC).", "Our DFT code, DD-RSH-CAM's screened stand-in single point with band energies (10 atoms, 81 k-points, bands at 11 k-points): 4.8 min on 16 vCPUs (AMD EPYC).", "Our DFT code, r²SCAN single point, 2 runs (10 atoms): 6 s (40 k-points) and 14 s (160 k-points) on 4 vCPUs (AMD EPYC).", "Our DFT code, r²SCAN single point with band energies, 2 runs (10 atoms, 108 k-points): 7 s (bands at 67 k-points) and 11 s (bands at 157 k-points) on 16 vCPUs (AMD EPYC).", "Our DFT code, r²SCAN single point with band energies, 5 runs (10 atoms): from 9 s (108 k-points, bands at 10 k-points) to 18 s (108 k-points, bands at 55 k-points) on 4 vCPUs (AMD EPYC), summing to 65 s.", "Our DFT code, HSE06 single point with band energies (10 atoms, 81 k-points, bands at 13 k-points): 4.7 min on 16 vCPUs (AMD EPYC).", "Our DFT code, r²SCAN DFPT Γ-point phonons, permittivity and Born charges with their ground state (10 atoms, 108 k-points, 450-point k-mesh for the density and further k-points of its own for the field's response): 3.0 min on 16 vCPUs (AMD EPYC).", "pydefect, finite-size charge corrections, 29 runs: 2 to 4 s each on 4 vCPUs, summing to 82 s.", "Its runs, timed or not, include those on the perfect crystal, and the semilocal search for the defect's structures."]}}